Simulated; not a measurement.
{"formula": "MgIn5Sn2", "space_group": "Pbam", "property": "electric field gradients and quadrupole couplings", "method": {"name": "r²SCAN", "program": "dft", "known_error": "In our tests on 74 crystals, 83 quadrupole couplings of various elements lay typically 10% from the measured ones, and within 25% four times in five, though small ones can be far off."}, "notes": ["The gradients are for atoms at rest. Vzz is the tensor's principal value of largest size. A coupling is the size of eQVzz/h, for the isotope's tabulated quadrupole moment Q (Stone, IAEA, INDC(NDS)-0833, 2021). A site's number counts its element's sites in the structure's order.", "Spin–orbit coupling is left out, which can move the gradients at and beside In and Sn. In our tests it moved some heavy elements' by next to nothing, and Bi's in Bi₂Se₃ by over half.", "The remaining notes are on the crystal's structure and ground state.", "r²SCAN puts grey tin, the reference for Sn, about 0.1 eV per atom too far below white tin, the metal (against the real difference in Mehl et al., arXiv:2010.07168). So a metal's formation energy can be about 0.1 eV too high for each Sn atom, as our fit to measured intermetallics also finds, with a wide scatter. That changes its energy above the hull only where elemental Sn is a competing phase."], "caution": "Some of these results are doubtful; see the notes after them.", "structure": {"cell": {"a": 6.792, "b": 13.741, "c": 4.396}, "sites": [["Mg", "2a", 0, 0, 0], ["In", "2c", 0, 0.5, 0], ["In", "4g", 0.0125, 0.2452, 0], ["In", "4h", 0.2391, 0.624, 0.5], ["Sn", "4h", 0.2381, 0.8779, 0.5]], "relaxed_in": "r²SCAN", "starting_structure": "a calculated one from the Alexandria database"}, "values": {"sites": {"Mg": {"Vzz_1e21_V_per_m2": 0.4, "asymmetry": 0.07, "isotope": "25Mg", "quadrupole_coupling_size_MHz": 1.93, "highest_NQR_line_MHz": 0.578}, "In1": {"Vzz_1e21_V_per_m2": 4.84, "asymmetry": 0.12, "Vzz_axis": "towards a neighbouring In", "isotope": "115In", "quadrupole_coupling_size_MHz": 90.4, "highest_NQR_line_MHz": 15.0}, "In2": {"Vzz_1e21_V_per_m2": 1.83, "asymmetry": 0.26, "Vzz_axis": "towards a neighbouring In", "isotope": "115In", "quadrupole_coupling_size_MHz": 34.1, "highest_NQR_line_MHz": 5.65}, "In3": {"Vzz_1e21_V_per_m2": -2.12, "asymmetry": 0.44, "Vzz_axis": "along c", "isotope": "115In", "quadrupole_coupling_size_MHz": 39.6, "highest_NQR_line_MHz": 6.5}, "Sn": {"Vzz_1e21_V_per_m2": 5.42, "asymmetry": 0.74}}}, "ground_state": {"method": "r²SCAN", "program": "dft", "energy_above_hull_meV_per_atom": 76, "magnetic_order": "none"}, "notes_on_the_results": {"notes": ["At In1, a coarser mesh of k-points changes the gradient by 11%.", "At In3, a coarser mesh of k-points changes the gradient by 11%.", "By Löwdin's projections, In1's p orbital along the axis of Vzz holds 0.55 electrons, and the two across it 0.66 each on average; In2's p orbital along the axis of Vzz holds 0.56 electrons, and the two across it 0.60 each on average; In3's p orbital along the axis of Vzz holds 0.66 electrons, and the two across it 0.62 each on average. These counts move charge from anions to cations, so they compare only between sites with like neighbours, and to about 0.03 electron. In our tests an imbalance of under 0.2 electron followed the gradient poorly.", "At Mg and Sn, a coarser mesh of k-points may change the gradient by up to a quarter, or by 0.04 × 10²¹ V/m² where it is small.", "The remaining notes are on the crystal's structure and ground state.", "Started from a learned potential's guess instead, DFT relaxes the crystal into another form, with space group Pbam and 25.76 Å³ per atom, which is 3 meV per atom lower."]}, "run_times": {"this_property": ["r²SCAN single point with electric field gradients, 2 runs (16 atoms): 15 s (216 k-points) and 16 s (462 k-points) on 16 vCPUs.", "r²SCAN single point (16 atoms, 216 k-points): 27 s on 16 vCPUs (Intel Xeon).", "Together these used 15 vCPU-minutes."]}}